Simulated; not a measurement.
{"formula": "Cd4Te3S", "space_group": "Pmn2_1", "property": "point defect", "of": {"defect": "In on Cd's site", "site": ["Cd", "2a", 0, 0.8262, 0.4629]}, "method": {"name": "HSE06 supercell at one k-point, with the atoms held where r²SCAN+rVV10 left them after a search in PBEsol, and corrected for its size", "program": "VASP 6.6.1, with our DFT code for the band gap and the permittivities, and pydefect 0.10.1 for the correction"}, "notes": ["Charges from +1 to −1 were calculated, in a supercell of 48 atoms whose images lie 10.7 Å apart. There, at one mean-value k-point, away from Γ, VASP relaxed 14 defect structures with PBEsol, and then, with r²SCAN+rVV10, the best at each charge that the defect held. A relaxation stops, often at its first step in the second functional, once it is predicted to gain under 4 meV more in the first or 8 meV in the second, and that gain is counted. One that runs out of steps may have up to 50 meV left. The size correction (after Kumagai and Oba) uses a static permittivity of 9.9 to 10.5 by axis. Of three sites it is on the one that is lowest at a charge of +1, by 0.02 and 0.05 eV in PBEsol. Its other charges were started only there, and on another site its levels may differ.", "Only the nearest neighbours are listed, so longer bonds may be left out.", "A shallow level's depth isn't the hybrid's own, since the model takes its mass and permittivity from the study in r²SCAN.", "The remaining notes are on the crystal's structure and ground state.", "The gap in r²SCAN+rVV10 is typically 20 to 30% too narrow, by our tests.", "With spin–orbit coupling a gap in r²SCAN+rVV10 is usually too narrow, so it needn't be nearer the real one than the gap without."], "caution": "The crystal's structure or ground state is in some doubt; see the notes after the results.", "values": {"host_band_gap_eV": 1.64, "stable_charges": [1, 0], "transition_levels": [{"charges": "+1/0", "above_valence_band_eV": 1.62, "below_conduction_band_eV": 0.02, "kind": "shallow donor"}]}, "structure": {"cell": {"a": 8.967, "b": 7.758, "c": 7.35}, "sites": [["Cd", "2a", 0, 0.1373, 0], ["Cd", "2a", 0, 0.8262, 0.4629], ["Cd", "4b", 0.2339, 0.6756, 0.0019], ["Te", "2a", 0, 0.1593, 0.6167], ["Te", "4b", 0.248, 0.3298, 0.1184], ["S", "2a", 0, 0.8284, 0.1166]], "relaxed_in": "r²SCAN+rVV10", "starting_structure": "a calculated one from the Alexandria database"}, "ground_state": {"method": "r²SCAN+rVV10", "program": "our DFT code", "energy_above_hull_meV_per_atom": 14, "magnetic_order": "none"}, "notes_on_the_results": {"notes": ["VASP then ran HSE06 on three of the defect's structures and on the perfect cell, with the atoms held. Those are the states that were stable in r²SCAN or might become so, and the hybrid hasn't tested any other charge. The valence-band top is the perfect cell's highest level, moved by r²SCAN's step from its k-point to the true top, and the gap of 1.6 eV is HSE06's by our DFT code. These values leave out spin–orbit coupling, which narrows the ground state's gap by 0.19 eV.", "As the Fermi level rises through the gap, the defect's charge goes from +1 to 0. (+1/0) is shallow: no deeper state of its electron was found, and a hydrogen-like model with a calculated band mass of 0.12 free-electron masses binds it by roughly 0.016 eV. No negative state was found to be stable in the gap (though the crossing (+1/−1) lies only 0.21 eV inside the conduction band).", "Counting from the valence-band top, the study from r²SCAN+rVV10's energies, in the same gap, has (+1/0) shallow, about 0.016 eV from the conduction-band bottom by a hydrogen-like model.", "At a charge of +1, it has 1 S at 2.51 Å and 3 Te at 2.77 Å, where Cd had 1 S at 2.54 Å and 3 Te at 2.81 Å.", "The remaining notes are on the crystal's structure and ground state.", "The ground state's band edges weren't searched for again with spin–orbit coupling, so its gap with that may be too wide."], "on_the_method": {"known_error": "Twenty donors' levels were 0.13 eV from measured ones on average, but the eight deeper than 0.1 eV were 0.3 off and the worst 1.2."}}, "run_times": {"this_property": ["Our DFT code, r²SCAN single point, 2 runs (16 atoms): 22 s (3×3×3 k-mesh) and 55 s (96 k-points) on 4 vCPUs (AMD EPYC).", "Our DFT code, r²SCAN single point with band energies (16 atoms, 3×3×3 k-mesh, bands at 57 k-points): 32 s on 16 vCPUs (AMD EPYC).", "Our DFT code, r²SCAN single point with band energies (16 atoms, 3×3×3 k-mesh, bands at 4 k-points): 27 s on 4 vCPUs (AMD EPYC).", "Our DFT code, HSE06 single point (16 atoms, 36 k-points): 2.6 min on 32 vCPUs (AMD EPYC).", "Our DFT code, r²SCAN single point with band energies (16 atoms, 54 k-points, bands at 4 k-points): 31 s on 4 vCPUs (AMD EPYC).", "Our DFT code, r²SCAN DFPT Γ-point phonons, permittivity and Born charges with their ground state (16 atoms, 54 k-points, 250-point k-mesh for the density and further k-points of its own for the field's response): 7.2 min on 16 vCPUs (AMD EPYC).", "pydefect, finite-size charge corrections, 21 runs: 2 to 3 s each on 4 vCPUs (Intel Xeon), summing to 44 s.", "Its runs, timed or not, include those on the perfect crystal, and the semilocal search for the defect's structures."]}}